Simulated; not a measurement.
{"formula": "Pd6BeSb2", "space_group": "P-62m", "property": "orbital make-up of the electronic states", "method": {"name": "r²SCAN, with Löwdin's projections of the states", "program": "our DFT code", "known_error": "In our tests on 61 crystals, our DFT code and VASP agreed within 0.05 eV on a centre and 1 point on a share nine times in ten, but another choice of orbitals often changes a share by 10 to 60% of itself, and typically moves a centre by 0.1 eV, or by 0.3 for an early metal's d and 0.7 for a metal's p."}, "notes": ["Our DFT code projects the states on free atoms' orbitals, made orthogonal by Löwdin's method, and our own script averages over energy, so counts and shares are approximate.", "A shell's centre is the mean energy of the middle 80% of its filled states, over all its element's atoms, and its marks are the means around their 10% and 90% points. Its count includes its share of the bonds, so a formally empty shell has one too.", "Energies are from the Fermi level, and states are counted down to −12 eV, or −17 for Sb 5s and Sb 5p. A shell may have gaps between its marks, so its centre is a mean and needn't be a level. Weight in a distant band can pull a mark far out, and the centre too.", "Densities of states are of both spins, and are converged to about 5%, except beside narrow peaks and in dips. Those at the Fermi level are averaged over about 0.1 eV, so beside a steep edge they take in its tail.", "The rest of the states lies in shells that aren't named, such as most elements' outer s, or in no orbital, as between the atoms. Most metals' empty p shells aren't projected on, so their neighbours' counts and shares take in part of that weight.", "These states are calculated without spin–orbit coupling, which would split Sb 5p."], "values": {"filled_shells": {"Pd 4d": {"electrons_per_atom": 9.3, "centre_eV": -3.09, "lower_mark_eV": -5.1, "upper_mark_eV": -1.5}, "Sb 5s": {"electrons_per_atom": 1.6, "centre_eV": -10.24, "lower_mark_eV": -11.7, "upper_mark_eV": -2.8}, "Sb 5p": {"electrons_per_atom": 3.2, "centre_eV": -4.44, "lower_mark_eV": -6.4, "upper_mark_eV": -0.8}}, "states_at_the_fermi_level_per_eV_per_atom": 0.26, "mean_states_per_eV_per_atom_in_ranges_from_the_fermi_level": {"−1.5 to 0 eV": 0.56, "−0.3 to 0 eV": 0.33, "0 to 0.3 eV": 0.24, "0 to 1.5 eV": 0.27}, "shares_at_the_fermi_level_percent": {"Pd 4d": 43, "Sb 5p": 27, "Sb 5s": 6, "the rest": 24}, "states_at_the_fermi_level_per_eV_per_atom_of_its_element": {"Pd 4d": 0.17, "Sb 5s": 0.07, "Sb 5p": 0.32}}, "structure": {"cell": {"a": 6.852, "c": 3.478}, "sites": [["Pd", "3f", 0.3774, 0, 0], ["Pd", "3g", 0.7586, 0, 0.5], ["Be", "1a", 0, 0, 0], ["Sb", "2d", "1/3", "2/3", 0.5]], "relaxed_in": "r²SCAN", "starting_structure": "a calculated one from the Alexandria database"}, "ground_state": {"method": "r²SCAN", "program": "our DFT code", "energy_above_hull_meV_per_atom": 7, "magnetic_order": "none"}, "notes_on_the_results": {"notes": ["Within 1.5 eV of the Fermi level the density of states, per eV and atom and averaged over about 0.1 eV, is highest (1.64) at the lower end of that range. Within 1.5 eV of the Fermi level it is lowest (0.19) at +0.40 eV."]}, "run_times": {"this_property": ["Our DFT code, r²SCAN single point with density of states (9 atoms, 360 k-points, 2,299-point k-mesh for the density of states): 1.9 min on 4 vCPUs (Intel Xeon)."]}}